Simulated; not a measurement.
{"formula": "BaSO4", "space_group": "Pnma", "property": "the electronic and static permittivities, Born charges and optical vibrations at Γ", "method": {"name": "the dielectric response, starting from the crystal as relaxed in r²SCAN0", "program": "our DFT code", "run_in": "r²SCAN0", "as_run": ["Our DFT code calculated the response to a field and the vibrations at Γ by perturbation theory in r²SCAN0, for the relaxed crystal. The force constants come from a coarser k-mesh than usual, and are corrected by the change that r²SCAN shows between the two."], "by_quantity": ["birefringence: r²SCAN0, of the electrons alone, at long wavelengths; in size", "refractive index: r²SCAN0, of the electrons alone, at long wavelengths"], "in_general": "Perturbation theory gives the electronic permittivity and, except in most magnets, the Born charges. Where it can't take the ground state's functional, another stands in. Harmonic vibrations give the ions' part. Against measurements, r²SCAN's electronic permittivity was typically 5% off (HSE06's 2%), at worst 31% high or 66% low, and the top frequency 3%. Across 120 crystals, r²SCAN's static permittivity was typically 4% off below 20, and 21% above. Our DFT code gives the electrons' response and force constants. A repeat uses VASP. Our own scripts take slopes where runs give only forces or Berry phases, impose symmetry and sum rules, find the modes, and apply Gonze and Lee's formulas."}, "notes": ["Our DFT code calculated the response to a field and the vibrations at Γ by perturbation theory in r²SCAN0, for the relaxed crystal. The force constants come from a coarser k-mesh than usual, and are corrected by the change that r²SCAN shows between the two."], "structure": {"cell": {"a": 8.851, "b": 5.447, "c": 7.141}, "sites": [["Ba", "4c", 0.1847, 0.25, 0.1573], ["S", "4c", 0.0632, 0.25, 0.6904], ["O", "4c", 0.1843, 0.25, 0.5506], ["O", "4c", 0.4138, 0.25, 0.8945], ["O", "8d", 0.0801, 0.0309, 0.8105]], "relaxed_in": "r²SCAN0", "starting_structure": "a measured one from the Crystallography Open Database"}, "values": {"electronic_permittivity": 2.59, "static_permittivity": 10.4, "refractive_index": 1.609, "birefringence": 0.013, "lowest_optical_vibration_at_Γ_in_cm⁻¹": 50, "highest_vibration_at_Γ_without_the_longitudinal_shift_in_cm⁻¹": 1277, "highest_vibration_at_Γ_with_the_longitudinal_shift_in_cm⁻¹": 1291}, "notes_on_the_results": {"notes": ["Electronic permittivity ε∞, with the ions held: 2.61 along a, 2.57 along b and 2.58 along c, with a mean of 2.59. Well below the gap and above the vibrations, the mean gives a refractive index of 1.609, and the birefringence is 0.013.", "Born charges in e, as means over directions: Ba +2.74, S +3.56, O1 −1.55 (principal values −2.28, −1.23 and −1.13), O2 −1.51 (principal values −2.44, −1.08 and −1.01), O3 −1.62 (principal values −2.29, −1.32 and −1.26).", "Static permittivity, with the ions free and the cell held: 7.93 along a, 15.3 along b and 8.06 along c, with a mean of 10.4. Of the 7.83 that the ions add to the mean, 3.56 comes from the vibration at 66 cm⁻¹ (kinetic energy 64% O, 26% Ba and 10% S), 0.71 from that at 110 cm⁻¹ (57% Ba and 35% O) and 0.66 from that at 86 cm⁻¹ (58% O and 38% Ba). The polar vibrations' mean frequency, weighted by what each adds and taken over inverse squares, is 85 cm⁻¹.", "Optical vibrations at Γ, without the longitudinal shift, run from 50 to 1277 cm⁻¹, and number 69. The lowest one's kinetic energy is 78% Ba and 20% O, and the highest one's 55% O and 45% S. With the field that a long polar wave brings, the highest frequency in any direction is 1291 cm⁻¹."]}, "run_times": {"this_calculation": ["Our DFT code, r²SCAN0 DFPT Γ-point phonons with their ground state (24 atoms, 12 k-points): 19 min on 16 vCPUs (AMD EPYC).", "Our DFT code, r²SCAN DFPT Γ-point phonons with their ground state, 2 runs (24 atoms): 66 s (12 k-points) and 3.4 min (36 k-points) on 16 vCPUs (AMD EPYC).", "Our DFT code, r²SCAN0 single point (24 atoms, 8 k-points): 25 s on 16 vCPUs (AMD EPYC).", "Our DFT code, r²SCAN0 DFPT permittivity and Born charges with their ground state (24 atoms, 8 k-points): 3.2 min on 16 vCPUs (AMD EPYC).", "Together these used 7.1 vCPU-hours."]}}